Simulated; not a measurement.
{"formula": "RbSnSbSe3", "space_group": "P2_1/m", "property": "electric field gradients and quadrupole couplings", "method": {"name": "r²SCAN+rVV10", "program": "dft", "known_error": "In our tests on 74 crystals, 83 quadrupole couplings of various elements lay typically 10% from the measured ones, and within 25% four times in five, though small ones can be far off."}, "notes": ["The gradients are for atoms at rest. Vzz is the tensor's principal value of largest size. A coupling is the size of eQVzz/h, for the isotope's tabulated quadrupole moment Q (Stone, IAEA, INDC(NDS)-0833, 2021). A site's number counts its element's sites in the structure's order.", "Spin–orbit coupling is left out, which can move the gradients at and beside Sn and Sb. In our tests it moved some heavy elements' by next to nothing, and Bi's in Bi₂Se₃ by over half.", "The remaining notes are on the crystal's structure and ground state.", "Without spin–orbit coupling, a narrow gap in r²SCAN+rVV10 of a compound of Sb, Te, Hg or Tl can be too wide as well as too narrow."], "caution": "Some of these results are doubtful; see the notes after them.", "values": {"sites": {"Rb": {"Vzz_1e21_V_per_m2": -3.64, "asymmetry": 0.47, "isotope": "87Rb", "quadrupole_coupling_size_MHz": 11.7, "highest_NQR_line_MHz": 6.09}, "Sn": {"Vzz_1e21_V_per_m2": -11.1, "asymmetry": 0.06}, "Sb": {"Vzz_1e21_V_per_m2": -3.88, "asymmetry": 0.08, "Vzz_axis": "towards a neighbouring Se", "isotope": "121Sb", "quadrupole_coupling_size_MHz": 50.9, "highest_NQR_line_MHz": 15.3}, "Se1": {"Vzz_1e21_V_per_m2": 7.83, "asymmetry": 0.1}, "Se2": {"Vzz_1e21_V_per_m2": 6.28, "asymmetry": 0.1}, "Se3": {"Vzz_1e21_V_per_m2": -10.0, "asymmetry": 0.99}}}, "structure": {"cell": {"a": 8.758, "b": 4.136, "c": 11.344, "beta": 110}, "sites": [["Rb", "2e", 0.2211, 0.25, 0.2623], ["Sn", "2e", 0.1434, 0.25, 0.5553], ["Sb", "2e", 0.629, 0.25, 0.1502], ["Se", "2e", 0.1248, 0.25, 0.7855], ["Se", "2e", 0.616, 0.25, 0.9073], ["Se", "2e", 0.6416, 0.25, 0.4217]], "relaxed_in": "r²SCAN+rVV10", "starting_structure": "a calculated one from the Alexandria database"}, "ground_state": {"method": "r²SCAN+rVV10", "program": "dft", "energy_above_hull_meV_per_atom": 49, "magnetic_order": "none"}, "notes_on_the_results": {"notes": ["By Löwdin's projections, Sb's p orbital along the axis of Vzz holds 0.79 electrons, and the two across it 0.79 each on average. These counts move charge from anions to cations, so they compare only between sites with like neighbours, and to about 0.03 electron. In our tests an imbalance of under 0.2 electron followed the gradient poorly.", "Where the asymmetry is near 1, Vzz's sign and axis say little."]}, "run_times": {"this_property": ["r²SCAN+rVV10 single point with electric field gradients (12 atoms, 120 k-points): 14 s on 16 vCPUs (Intel Xeon).", "r²SCAN+rVV10 single point (12 atoms, 120 k-points): 19 s on 16 vCPUs (Intel Xeon).", "Together these used 8.8 vCPU-minutes."]}}